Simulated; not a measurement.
{"formula": "Ba3ZnSn3", "space_group": "C2/m", "property": "orbital make-up of the electronic states", "method": {"name": "r²SCAN, with Löwdin's projections of the states", "program": "our DFT code", "known_error": "In our tests on 61 crystals, our DFT code and VASP agreed within 0.05 eV on a centre and 1 point on a share nine times in ten, but another choice of orbitals often changes a share by 10 to 60% of itself, and typically moves a centre by 0.1 eV, or by 0.3 for an early metal's d and 0.7 for a metal's p."}, "notes": ["Our DFT code projects the states on free atoms' orbitals, made orthogonal by Löwdin's method, and our own script averages over energy, so counts and shares are approximate.", "A shell's centre is the mean energy of the middle 80% of its filled states, over all its element's atoms, and its marks are the means around their 10% and 90% points. Its count includes its share of the bonds, so a formally empty shell has one too.", "In our tests against measurement (in arXiv:1505.05245 and arXiv:2007.11150), r²SCAN put the d states of Zn and Cd 1.6 to 3.2 eV too high.", "Energies are from the Fermi level, and states are counted down to −17 eV. A shell may have gaps between its marks, so its centre is a mean and needn't be a level. Weight in a distant band can pull a mark far out, and the centre too.", "Densities of states are of both spins, and are converged to about 5%, except beside narrow peaks and in dips. Those at the Fermi level are averaged over about 0.1 eV, so beside a steep edge they take in its tail.", "The rest of the states lies in shells that aren't named, such as most elements' outer s, or in no orbital, as between the atoms. Most metals' empty p shells aren't projected on, so their neighbours' counts and shares take in part of that weight.", "The empty d shell of Ba is projected on for the shares, and not for the counts.", "The d shell of Ba is wide enough to take in part of the neighbours' states, so its weight at the Fermi level can be too high.", "These states are calculated without spin–orbit coupling, which would split Ba 5p and Sn 5p."], "caution": "The crystal's structure or ground state is in some doubt; see the notes after the results.", "values": {"filled_shells": {"Ba 5p": {"electrons_per_atom": 6.0, "centre_eV": -14.31, "lower_mark_eV": -14.5, "upper_mark_eV": -14.1}, "Zn 3d": {"electrons_per_atom": 10.0, "centre_eV": -7.6, "lower_mark_eV": -7.8, "upper_mark_eV": -7.4}, "Sn 5s": {"electrons_per_atom": 1.7, "centre_eV": -7.27, "lower_mark_eV": -8.6, "upper_mark_eV": -4.5}, "Sn 5p": {"electrons_per_atom": 3.7, "centre_eV": -1.95, "lower_mark_eV": -5.4, "upper_mark_eV": -0.9}}, "states_at_the_fermi_level_per_eV_per_atom": 0.13, "mean_states_per_eV_per_atom_in_ranges_from_the_fermi_level": {"−1.5 to 0 eV": 0.53, "−0.3 to 0 eV": 0.11, "0 to 0.3 eV": 0.38, "0 to 1.5 eV": 0.71}, "shares_at_the_fermi_level_percent": {"Ba 5d": 46, "Sn 5p": 30, "Sn 5s": 5, "the rest": 19}, "states_at_the_fermi_level_per_eV_per_atom_of_its_element": {"Ba 5d": 0.14, "Zn 3d": 0.002, "Sn 5s": 0.014, "Sn 5p": 0.091}}, "structure": {"cell": {"a": 12.202, "b": 5.261, "c": 16.556, "beta": 111.81}, "sites": [["Ba", "4i", 0.0401, 0, 0.3856], ["Ba", "4i", 0.0938, 0, 0.9209], ["Ba", "4i", 0.2493, 0, 0.2309], ["Zn", "4i", 0.2601, 0, 0.6002], ["Sn", "4i", 0.3635, 0, 0.4645], ["Sn", "4i", 0.3872, 0, 0.9222], ["Sn", "4i", 0.448, 0, 0.7624]], "relaxed_in": "r²SCAN", "starting_structure": "a calculated one from the Alexandria database"}, "ground_state": {"method": "r²SCAN", "program": "our DFT code", "energy_above_hull_meV_per_atom": 43, "magnetic_order": "none"}, "notes_on_the_results": {"notes": ["Within 1.5 eV of the Fermi level the density of states, per eV and atom and averaged over about 0.1 eV, is highest (1.07) at −1.05 eV. It stays above half of that from −1.98 to −0.78 eV, which reaches beyond those 1.5 eV. Within 1.5 eV of the Fermi level it is lowest (0.099) at −0.35 eV.", "The remaining notes are on the crystal's structure and ground state.", "The ground state's bands, in r²SCAN, touch or overlap only slightly, and that functional can close a real gap."]}, "run_times": {"this_property": ["Our DFT code, r²SCAN single point with density of states, 2 runs (14 atoms, 8×8×8 k-mesh, 14×14×14 k-mesh for the density of states): 6.6 to 11 min each on 16 vCPUs (Intel Xeon).", "Of these, the runs added for the analysis of the shells (methods run: r²SCAN) used 2.9 vCPU-hours.", "Of these, the runs added for the analysis of the Fermi level (methods run: r²SCAN) used 1.8 vCPU-hours.", "A calculation may also rest on runs that weren't added for it."]}}